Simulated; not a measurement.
{"formula": "Sr3Te2S", "space_group": "I4/mmm", "property": "point defect", "of": {"defect": "F on S's site"}, "method": {"name": "r²SCAN+rVV10 supercell at one k-point, searched from several starting structures in PBEsol, corrected for its size, and set against HSE06's band edges", "program": "VASP 6.6.1, with our DFT code for the band edges and the permittivity, and pydefect 0.10.1 for the correction"}, "notes": ["Charges from +1 to −1 were calculated, in a supercell of 54 atoms whose images lie 13.7 Å apart. There, at one mean-value k-point, away from Γ, VASP relaxed eleven defect structures with PBEsol, and then, with r²SCAN+rVV10, the best at each charge that the defect held. A relaxation stops, often at its first step in the second functional, once it is predicted to gain under 4 meV more in the first or 8 meV in the second, and that gain is counted. One that runs out of steps may have up to 50 meV left. The size correction (after Kumagai and Oba) uses a static permittivity of 10.3 to 15.3 by axis.", "The remaining notes are on the crystal's structure and ground state.", "The gap in r²SCAN+rVV10 is typically 20 to 30% too narrow, by our tests.", "With spin–orbit coupling a gap in r²SCAN+rVV10 is usually too narrow, so it needn't be nearer the real one than the gap without."], "caution": "Some of these results are doubtful; see the notes after them.", "values": {"host_band_gap_eV": 2.5, "stable_charges": [1, 0], "further_charges_may_be_stable": true, "transition_levels": [{"charges": "+1/0", "above_valence_band_eV": 2.21, "below_conduction_band_eV": 0.29}], "formation_energy_with_fermi_level_at_valence_band_top_eV": {"+1": -1.43, "0": 0.78}, "formation_energy_with_fermi_level_in_mid_gap_eV": -0.18, "growth_for_these_energies": {"favours_the_defect": "most", "chemical_potentials_from_elements_at_0_K_eV": {"F": -6.42, "S": -4.98}, "in_equilibrium_with": ["the phases into which the crystal would decompose, in its place", "elemental Sr", "solid SrS from the Materials Project", "solid SrF₂ from the Materials Project"]}, "unpaired_electrons": {"+1": 0, "0": 1}, "capture_of_a_carrier": {"charge_before": 0, "captures": "hole", "zero_phonon_line_eV": 2.21, "relaxation_energy_eV": 0.74, "mean_phonon_energy_meV": 20, "huang_rhys_factor": 37.7, "classical_barrier_to_nonradiative_capture_eV": 0.72, "emission_peak_if_radiative_eV": 1.47, "emission_width_at_300_K_eV": 0.47}}, "structure": {"cell": {"a": 4.589, "c": 19.305}, "sites": [["Sr", "2a", 0, 0, 0], ["Sr", "4e", 0, 0, 0.3433], ["Te", "4e", 0, 0, 0.168], ["S", "2b", 0, 0, 0.5]], "relaxed_in": "r²SCAN+rVV10", "starting_structure": "a calculated one from the Alexandria database"}, "ground_state": {"method": "r²SCAN+rVV10", "program": "our DFT code", "energy_above_hull_meV_per_atom": 64, "magnetic_order": "none"}, "notes_on_the_results": {"notes": ["Aligned by the mean electrostatic potential, HSE06's valence-band top lies 0.28 eV below r²SCAN+rVV10's, and its conduction-band bottom 0.15 eV above r²SCAN+rVV10's, whose gap is 2.07 eV with the supercell's settings. These values leave out spin–orbit coupling, which narrows the ground state's gap by 0.26 eV. Unless it is said below, a deep level stays put while those edges move, so its depth changes by that edge's shift.", "At a charge of +1, it has 3 Sr at 2.56 Å, where S had 6 Sr at 3.03 to 3.24 Å (of which 3 Sr are now 4.02 to 4.52 Å away), and lies 1.2 Å off the site. At a charge of 0, with one unpaired electron and 63% of the atoms' spin on four Sr and one F, it has 3 Sr at 2.45 to 2.49 Å, where S had 6 Sr at 3.03 to 3.24 Å (of which 3 Sr are now 4.12 to 4.68 Å away), and lies 1.6 Å off the site.", "These energies put the crystal 64 meV per atom above its competing phases of other formulas, so it is taken as level with them, which narrows the chemical potentials' range or fixes them.", "At a charge of 0 the defect can capture a hole from the valence-band top, which frees 2.21 eV. The atoms then move, by 4.2 amu^½ Å in mass-weighted distance, and give 0.74 eV to phonons, so the emission peaks at 1.47 eV. Of that relaxation, 0.21 eV is the correction for the cell's size, mostly for the ions' polarisation beyond it. The motion and its forces are only those within the cell. By the forces that set off that motion, the phonons' mean energy is 20 meV, and so the Huang–Rhys factor is 38. That makes the band 0.28 eV wide at half its height in the cold, and 0.47 eV at 300 K. The two states' parabolas cross 0.72 eV up, which is the classical barrier to capture without light. Any error in HSE06's gap passes into these energies. Stiff modes rule the phonons' mean energy, so the Huang–Rhys factor is a lower bound. In our tests in GaN, this method's emission peaks were 0.15 to 0.9 eV too low.", "At a charge of −1 the extra electrons spread widely from each of the search's usual starting structures that settled in PBEsol, whose conduction band lies too low. So four distorted starting structures were relaxed again at a k-point where that band lies 0.25 eV higher. None gave a settled structure with those electrons localised in the gap. A DX centre isn't ruled out.", "F₂ is taken as no richer than at 1000 K and 1 bar, and all else is at 0 K. With the Fermi level less than 1.43 eV above the valence-band top its energy is below zero, so it would form until it had pushed the Fermi level back. No growth is in equilibrium with so unstable a crystal. Its own atoms' chemical potentials are on average 0.06 eV higher than those that are used, and one element's may be many times that, which would shift the formation energies, but not the levels.", "Only the nearest neighbours are listed, so longer bonds may be left out. HSE06 often makes so wide a gap too narrow, by a few tenths of an eV or, in the widest, by over 2 eV, so levels may lie further from one edge or both than is given, and one just inside the true gap may be missed. The edges' error also passes into the formation energies of charged states, and of those with a shallow or localised carrier."], "on_the_method": {"known_error": "Twenty donors' levels were 0.15 eV from measured ones on average, but the seven deeper than 0.1 eV were 0.4 off and the worst 1.4; formation energies were 0.5 eV off for Schottky and Frenkel pairs, nearly all in halides, and a like calculation of neutral oxygen vacancies was 0.8 eV off."}}, "run_times": {"this_property": ["Our DFT code, r²SCAN single point, 2 runs (6 atoms): 5 s (75 k-points) and 7 s (243 k-points) on 4 vCPUs (AMD EPYC).", "Our DFT code, r²SCAN single point with band energies, 4 runs (6 atoms): from 5 s (75 k-points, bands at 6 k-points) to 10 s (75 k-points, bands at 50 k-points) on 4 vCPUs, summing to 30 s.", "Our DFT code, HSE06 single point with band energies (6 atoms, 75 k-points, bands at 3 k-points): 66 s on 16 vCPUs (Intel Xeon).", "Our DFT code, r²SCAN DFPT Γ-point phonons, permittivity and Born charges with their ground state (6 atoms, 72 k-points, further k-points of its own for the field's response): 26 s on 16 vCPUs (Intel Xeon).", "pydefect, finite-size charge corrections, 11 runs: 2 to 3 s each on 4 vCPUs (AMD EPYC), summing to 23 s.", "Its runs, timed or not, include those on the perfect crystal, and any on an element, but not those behind its hull of competing phases."]}}